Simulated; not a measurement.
{"formula": "LaPtSb", "space_group": "P6_3/mmc", "property": "optical response and colour of a metal", "method": {"name": "r²SCAN+rVV10", "program": "dft", "known_error": "In our tests on 21 metals, its reflectance near 633 nm missed the measured one by 4 percentage points in the median, but by 19 to 28 in copper, TiN and AuAl₂, and in an earlier test by 38 in VN."}, "notes": ["The spectrum is that of independent particles, without local fields or spin–orbit coupling. The free electrons' damping isn't calculated, but taken as 0.1 eV. The transitions between bands are smeared by 0.1 eV, and their lifetimes, which would smooth peaks and dips, are left out.", "A reflectance is a flat surface's at normal incidence, and the colour is that of its mirror reflection in daylight. They and ε are means over polarisations. The film is free-standing and has that mean ε, and the sunlight is AM1.5G. The sphere is far smaller than the wavelength, and a value for a range is a mean over photon energy. The dip is the lowest clear local minimum from 390 to 750 nm, and its place is only rough.", "r²SCAN+rVV10 misplaces the f levels of La, so the transitions from or to them are unreliable.", "The lowest plasmon is taken as the first energy at which ε₁ rises through zero with an ε₂ under 2, or under 5 if that zero is sharp. The strongest peak of energy loss can lie far higher. Over 8 eV ε₁ often grazes zero, so the plasmon can be many eV wide, and another zero could have counted. Its energy hasn't been tested against measurement."], "values": {"unscreened_plasma_energy_of_free_electrons_eV": 1.86, "least_unscreened_plasma_energy_over_polarisations_eV": 1.17, "polarisation_of_plasmon_and_onset": "across c", "lowest_plasmon_eV": 12.65, "interband_onset_eV": null, "reflectance_percent": {"450 nm": 39, "550 nm": 40, "633 nm": 47, "650 nm": 47}, "permittivity_at_633_nm": {"ε1": 6.2, "ε2": 18}, "dip_in_reflectance": {"wavelength_nm": 520, "reflectance_percent": 38}, "interband_ε2": {"0.5 eV": 20, "0.75 eV": 5.8, "1 eV": 33, "1.25 eV": 27, "1.5 eV": 16, "2 eV": 17, "3 eV": 12, "5 eV": 8.3}, "colour_CIELAB": {"L*": 71, "a*": 6, "b*": 3, "C*": 7}, "sunlight_absorbed_by_an_opaque_piece_percent": 53, "daylight_through_a_10_nm_film_percent": 33, "width_of_hyperbolic_range_eV": 0.0, "absorption_of_a_small_sphere_in_water_um2_per_um3": {"400 to 700 nm": 13, "700 to 1350 nm": 5.1}, "mean_interband_ε2_from_800_to_2500_nm": 20}, "structure": {"cell": {"a": 4.573, "c": 8.338}, "sites": [["La", "2a", 0, 0, 0], ["Pt", "2c", "1/3", "2/3", 0.25], ["Sb", "2d", "1/3", "2/3", 0.75]], "relaxed_in": "r²SCAN+rVV10", "starting_structure": "a calculated one, made by putting other elements into a structure from the Materials Project or the Crystallography Open Database and relaxing it with the learned potential PET-OMat"}, "ground_state": {"method": "r²SCAN+rVV10", "program": "dft", "energy_above_hull_meV_per_atom": 0, "magnetic_order": "none"}, "notes_on_the_results": {"notes": ["The free electrons' plasma energy is 1.86 eV (2.1 across c and 1.2 along c). The plasmon is given for light polarised across c, where the crystal conducts best. That polarisation's ε₁ first rises through zero at 0.30 eV, but with an ε₂ of 30 that is too damped to count as a plasmon. The lowest zero that is sharp, or has little loss, is the plasmon at 12.65 eV.", "Up to 8 eV, the mean ε₂ of the transitions between bands has local peaks of 21 at 0.4 eV, 34 at 1.1 eV and 16 at 3.3 eV. For light polarised across c, the ε₂ of the transitions between bands is already over 1 at 0.3 eV, the lowest energy that is looked at, so no onset is given. A clear window, in which it stays under 1 just above the plasmon, is looked for only where the plasmon lies under 5 eV.", "At 633 nm, depending on the polarisation, it reflects 49% across c and 45% along c, a contrast of 3 points by the unrounded values.", "Between 0.5 and 5 eV, a small sphere of it in water absorbs with its most prominent peak at 4.48 eV, where its cross-section for each volume is 55 μm² per μm³ and ε is −0.84 + 6.1i for the polarisation that absorbs most. The sphere's plasmon needs ε₁ near −3.5 and a small ε₂.", "From 5.43 eV to 7.25 eV, ε₁ is negative for one polarisation and positive for another, and that is the widest of several such stretches. But to count as hyperbolic it has to be larger in size than ε₂ in both, and no such range is 0.05 eV wide. Within that stretch it comes nearest at 6.68 eV, where ε is −1.9 + 7.0i across c and 1.7 + 6.4i along c."]}, "run_times": {"this_property": ["r²SCAN+rVV10 single point with independent-particle optics (6 atoms, 600 k-points, 77 empty bands): 26 min on 4 vCPUs (AMD EPYC)."]}}